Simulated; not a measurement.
{"formula": "CaAl2As2O7", "space_group": "R32", "property": "elastic stiffness", "method": {"name": "r²SCAN, from the stresses under strains of about 1% with the atoms relaxed, at 0 K", "program": "dft", "known_error": "In our tests of r²SCAN on semiconductors and insulators without moments, the bulk modulus was typically 6% from the measured one (167 crystals), and the shear modulus 4%, mostly too high (57)."}, "notes": ["The constants are the independent ones, in Voigt's notation, with x along a and y in the plane of a and b.", "The first three moduli are a polycrystal's, as Hill's means of Reuss's and Voigt's bounds, and they give the sound speeds and the Debye temperature. The hydrostatic bulk modulus is a single crystal's, in the limit of zero pressure. The minimum conductivity is Cahill's estimate of what vibrations alone would carry in the same solid fully disordered, at high temperature, and isn't the crystal's.", "An elastically stable crystal can still have unstable vibrations.", "The remaining notes are on the crystal's structure and ground state.", "The gap in r²SCAN is typically 20 to 30% too narrow, by our tests."], "structure": {"cell": {"a": 5.112, "c": 22.973}, "sites": [["Ca", "3a", 0, 0, 0], ["Al", "6c", 0, 0, 0.4262], ["As", "6c", 0, 0, 0.2293], ["O", "3b", 0, 0, 0.5], ["O", "18f", 0.0134, 0.3859, 0.9352]], "relaxed_in": "r²SCAN", "starting_structure": "a calculated one from the Open Quantum Materials Database"}, "values": {"bulk_modulus_GPa": 75.4, "shear_modulus_GPa": 29.7, "young_modulus_GPa": 78.9, "poisson_ratio": 0.33, "elastically_stable": true, "elastic_constants_GPa": {"C11": 154, "C12": 74.5, "C13": 29.9, "C33": 120, "C44": 16.2, "C14": 4.2}, "density_g_per_cm3": 3.41, "hydrostatic_bulk_modulus_GPa": 73.5, "bulk_modulus_bounds_GPa": [73.5, 77.4], "shear_modulus_bounds_GPa": [25.5, 34.0], "universal_anisotropy_index": 1.7, "bulk_over_shear_modulus": 2.54, "young_moduli_along_x_y_z_GPa": [114, 114, 112], "linear_compressibilities_along_x_y_z_per_TPa": [3.51, 3.51, 6.59], "longitudinal_sound_speed_km_per_s": 5.81, "transverse_sound_speed_km_per_s": 2.95, "mean_sound_speed_km_per_s": 3.31, "debye_temperature_K": 405, "minimum_lattice_thermal_conductivity_W_per_m_K": 1.1}, "ground_state": {"method": "r²SCAN", "program": "dft", "energy_above_hull_meV_per_atom": 18, "magnetic_order": "none"}, "run_times": {"this_property": ["r²SCAN relaxation in a fixed cell for the elastic constants, 4 runs (12 atoms, 108 k-points, 5 steps): 15 to 18 s each on 16 vCPUs (AMD EPYC), summing to 65 s.", "r²SCAN relaxation in a fixed cell for the elastic constants (12 atoms, 108 k-points, 1 step): 12 s on 4 vCPUs (AMD EPYC).", "Together these used 18 vCPU-minutes."]}}